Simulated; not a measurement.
{"formula": "YZn3N3", "space_group": "P6_3/mmc", "property": "point defect", "of": {"defect": "interstitial H"}, "method": {"name": "DD-RSH-CAM supercell at one k-point, with the atoms held where r²SCAN left them after a search in PBEsol, and corrected for its size", "program": "VASP 6.6.1, with our DFT code for the band gap and the permittivities, and pydefect 0.10.1 for the correction", "known_error": "Hydrogen's levels were 0.13 eV from measured ones on average in eight semiconductors."}, "notes": ["Charges from +1 to −1 were calculated, in a supercell of 126 atoms whose images lie 10.2 Å apart. There, at one mean-value k-point, away from Γ, VASP relaxed 13 defect structures with PBEsol, and then, with r²SCAN, the best at each charge that the defect held. A relaxation stops, often at its first step in the second functional, once it is predicted to gain under 4 meV more in the first or 8 meV in the second, and that gain is counted. One that runs out of steps may have up to 50 meV left. The size correction (after Kumagai and Oba) uses a static permittivity of 21 to 22 by axis.", "VASP then ran DD-RSH-CAM on four of the defect's structures and on the perfect cell, with the atoms held. Those are the states that were stable in r²SCAN or might become so, and the hybrid hasn't tested any other charge. The valence-band top is the perfect cell's highest level, moved by r²SCAN's step from its k-point to the true top, and the gap of 2.1 eV is DD-RSH-CAM's by our DFT code. DD-RSH-CAM's share of exact exchange falls from 100% at short range to 14% at long range, which is the inverse of the crystal's electronic permittivity, and is half way between at 0.3 Å.", "Only its likeliest places were calculated, so a lower one may have been missed. Only the nearest neighbours are listed, so longer bonds may be left out.", "A shallow level's depth isn't the hybrid's own, since the model takes its mass and permittivity from the study in r²SCAN."], "caution": "Some of these results are doubtful; see the notes after them.", "structure": {"cell": {"a": 3.4, "c": 17.219}, "sites": [["Y", "2a", 0, 0, 0], ["Zn", "2c", "1/3", "2/3", 0.25], ["Zn", "4f", "1/3", "2/3", 0.6329], ["N", "2d", "1/3", "2/3", 0.75], ["N", "4f", "1/3", "2/3", 0.0802]], "relaxed_in": "r²SCAN", "starting_structure": "a guess, made by putting other elements into a structure that a learned potential had relaxed, and scaling its cell"}, "values": {"host_band_gap_eV": 2.06, "stable_charges": [1, 0], "transition_levels": [{"charges": "+1/0", "above_valence_band_eV": 2.06, "below_conduction_band_eV": 0.0, "kind": "shallow donor"}]}, "ground_state": {"method": "r²SCAN", "program": "our DFT code", "energy_above_hull_meV_per_atom": 0, "magnetic_order": "none"}, "notes_on_the_results": {"notes": ["As the Fermi level rises through the gap, the defect's charge goes from +1 to 0. (+1/0) is shallow: no deeper state of its electron was found, and a hydrogen-like model with a calculated band mass of 0.18 free-electron masses binds it by under 0.01 eV. No negative state was found to be stable in the gap (though the crossing (+1/−1) lies only 0.30 eV inside the conduction band).", "Counting from the valence-band top, the study from r²SCAN's energies, in HSE06's gap of 1.8 eV, has (+1/0) shallow, under 0.01 eV from the conduction-band bottom by a hydrogen-like model.", "At a charge of +1, it has 1 N at 1.03 Å.", "These further numbers aren't settled. Another state at a charge of 0 isn't counted, since some of the charge is in a band. If it is counted, then by DD-RSH-CAM's own states, at +1, 0 and −1, (+1/0) lies 0.71 eV inside the conduction band. The energy of so spread an electron depends on the cell. At its one k-point, the perfect crystal's lowest empty level lies 1.17 eV above the conduction-band bottom, and the electron gains up to 0.21 eV by exchange with itself.", "The remaining notes are on the crystal's structure and ground state.", "At its size, the gap in r²SCAN is typically 20 to 40% too narrow, by our tests, and can be under half the real one."]}, "run_times": {"this_property": ["Our DFT code, r²SCAN DFPT permittivity and Born charges with their ground state (14 atoms, 162 k-points, 507-point k-mesh for the density and further k-points of its own for the field's response): 61 s on 16 vCPUs (AMD EPYC).", "Our DFT code, RPA@r²SCAN dielectric matrix at one q-point with its ground state (14 atoms, 9 k-points, 719 empty bands, 150 eV screening cutoff): 14 s on 16 vCPUs (AMD EPYC).", "Our DFT code, DD-RSH-CAM single point (14 atoms, 128 k-points): 52 s on 16 vCPUs (AMD EPYC).", "Our DFT code, r²SCAN single point (14 atoms, 98 k-points): 8 s on 4 vCPUs (AMD EPYC).", "Our DFT code, HSE06 single point (14 atoms, 128 k-points): 29 s on 16 vCPUs (AMD EPYC).", "Our DFT code, r²SCAN single point with band energies (14 atoms, 162 k-points, bands at 4 k-points): 10 s on 4 vCPUs (AMD EPYC).", "Our DFT code, r²SCAN DFPT Γ-point phonons, permittivity and Born charges with their ground state (14 atoms, 162 k-points, 507-point k-mesh for the density and further k-points of its own for the field's response): 88 s on 16 vCPUs (AMD EPYC).", "pydefect, finite-size charge corrections, 15 runs: 2 to 4 s each on 4 vCPUs, summing to 42 s.", "Its runs, timed or not, include those on the perfect crystal, and the semilocal search for the defect's structures."]}}